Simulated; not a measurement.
{"step": "Ru(Me-amd)(CO)* → Ru(Me-amd)* + CO*", "abbreviations": {"Me-amd": "N,N'-dimethylacetamidinate, C4H9N2"}, "face": "RuAl(110)", "about": "Part of a network of reactions for the thermal atomic layer deposition of RuAl on itself. The slab was cut from the crystal at rev-vdW-DF2's lattice (a = 2.993 Å), and is 6.3 Å thick, with its lowest 50% of atoms held and Al and Ru outermost. In rev-vdW-DF2 its surface energy is 42% above that of the lowest face that was tried, (100), at chemical potentials midway between those of the film's equilibria with its two neighbouring solids. In rev-vdW-DF2's tests of this slab with Cl, CO and an adatom, a finer k-mesh than the energies' moved an energy of adsorption by up to 0.007 eV (0.4%), a wider cell (where the site was the same) by 0.01 eV (0.6%), and more held layers by 0.05 eV (2.7%), where the percentages are of those energies' mean size. The clean slab has no moment in rev-vdW-DF2, but r²SCAN+rVV10 has a magnetic state that is 1 meV an atom lower, which isn't used.", "method": "Plane-wave PAW DFT in our DFT code. rev-vdW-DF2 made the structures and vibrations, from starts that learned potentials proposed, and r²SCAN+rVV10, optB88-vdW and RPBE are single points on those structures. optB88-vdW is close kin to rev-vdW-DF2, so their agreement shows little, and RPBE has no dispersion, so it binds large fragments too weakly. A star marks what is adsorbed. Each fragment is alone in its cell on a clean face, where a film that grows is crowded and rough. Energies are electronic, with no zero-point energy unless they say so. The slab is Al32Ru32, with its lowest 32 atoms held, in a cell of 1.01 nm² by 25 Å, with a dipole correction. Its k-mesh is 2×2 shifted for structures and 3×3 for energies, which are extrapolated from a Gaussian smearing of 0.2 eV. Each energy had a search for lower electronic states. rev-vdW-DF2's also tested for a magnet, and the other methods have spin only where it found one. Wavenumbers are with the slab held still, so by the reduced mass the stretch of a bond to one of its atoms is too low, by up to about half where that atom is much the lighter. Reactants and products are each at their lowest found, and apart, from runs that aren't among those timed here. Atoms count as bonded within 1.22 times the sum of their covalent radii plus 0.1 Å, and hollows of different stacking aren't told apart.", "search": "The learned potential PET-MAD began 18 scans and 40 guesses with the bonds half made, and refined the lowest, which it also tried at 24 other places. Another learned potential climbed from 32 copies of the lowest tops. DFT tried 3 of the lowest paths, and a lower one may exist. Moves between sites and conformers are taken to be faster than the step. One calculator jumped between all these structures, which is the likely cause of any warning on its trajectory's energy.", "known_errors": ["Against 15 barriers of small molecules on Ru, Rh, Ir and NiAl, derived from measurements (three are those of functionals that match molecular beams, one of them RPBE), the mean absolute error was 0.41 eV (46% of the mean size) in rev-vdW-DF2, 0.50 (55%) in r²SCAN+rVV10, 0.35 (39%) in optB88-vdW and 0.16 (18%) in RPBE. On average rev-vdW-DF2 put the 7 from the gas 0.56 eV (77%) too low, the 5 splittings on the surface 0.29 eV (31%) too low and the 3 recombinations 0.28 eV (22%) too high. In rev-vdW-DF2, 29 differences between them of over 0.2 eV (0.87 on average) were 58% off, and 86% had the right sign. So rev-vdW-DF2 missed our pass mark (0.2 eV and 25%, with differences under 50% off and 85% right in sign). RPBE met it. Trends between faces are barely tested. No measured case had a halogen, a precursor or a large ligand, or was on Mo or a silicide.", "In all 26 whole reactions that were checked against tabulated enthalpies (of metal halides, carbonyls and RuO₄), all four methods put the way from the gaseous precursor to the film too far uphill, by a mean 1.6 to 1.9 eV a molecule (47% to 57% of the mean size). Their spread doesn't show this error, and how it's shared among the steps is unknown.", "A random 162 steps were searched again on PET-MAD alone, about three times as hard and from another seed. In rev-vdW-DF2 its top was over 0.1 eV lower (about 14% of a typical barrier) in 24, and that much higher in 11. Only 10 of the lower ones were converged saddles that lead to the products, and those were at most 0.5 eV lower.", "As a test of the program alone, VASP made r²SCAN+rVV10 single points on the same structures for 1099 steps of smaller fragments without spin. Its barriers differed from our DFT code's by a mean 0.004 eV (0.6% of their mean size), and by at most 0.03."], "outcome": "The top is a saddle that was converged on DFT's forces, with a negative curvature along its mode. DFT relaxations from its two sides gave the structures before and after it. Those could stop at 0.05 eV/Å, so either may be a shelf and no true minimum.", "top_above_the_reactants_eV": {"rev-vdW-DF2": 0.6, "r²SCAN+rVV10": 0.56, "optB88-vdW": 0.55, "RPBE": 0.55, "range": "0.05 eV, 9% of their mean size (0.05 eV without RPBE)"}, "reaction_energy_eV": {"rev-vdW-DF2": -0.11, "r²SCAN+rVV10": -0.06, "optB88-vdW": -0.19, "RPBE": -0.9, "range": "0.84 eV, 267% of their mean size (0.13 eV without RPBE)", "signs": "agree"}, "rates": {"about": "By transition-state theory, at kT/h over the highest in free energy of the top and the two sides, with no tunnelling, diffusion or count of equivalent paths. Where two fragments meet, a constant is per site, and is to be multiplied by both coverages. The adsorbate's atoms vibrate harmonically on a rigid slab, with imaginary modes and those under 50 cm⁻¹ raised to that, which understates the entropy of what is loosely bound.", "°C": [200, 300, 400], "forward": {"rev-vdW-DF2_zero_point_change_to_the_top_eV": -0.05, "rev-vdW-DF2_prefactor_over_the_top_at_300_°C_per_s": "1.9e+13", "log10_rate_constant_per_s": {"rev-vdW-DF2": [7.4, 8.5, 9.2], "r²SCAN+rVV10": [7.8, 8.8, 9.5], "optB88-vdW": [8.0, 8.9, 9.6], "RPBE": [7.9, 8.9, 9.6], "range": [0.6, 0.4, 0.4], "range_without_RPBE": [0.6, 0.4, 0.4]}}, "backward": {"rev-vdW-DF2_zero_point_change_to_the_top_eV": -0.05, "rev-vdW-DF2_prefactor_over_the_top_at_300_°C_per_s": "3.3e+10", "log10_rate_constant_per_s": {"rev-vdW-DF2": [3.6, 4.8, 5.6], "r²SCAN+rVV10": [4.5, 5.6, 6.3], "optB88-vdW": [3.3, 4.5, 5.4], "RPBE": [-4.3, -1.8, 0.0], "range": [8.8, 7.4, 6.3], "range_without_RPBE": [1.2, 1.1, 0.9]}}}, "in_rev-vdW-DF2": {"apart": {"Ru(Me-amd)(CO)*": "Ru to 2 Al and 2 Ru; N to 1 Ru (×2); C to 1 Al and 2 Ru; O to 1 Ru", "Ru(Me-amd)*": "Ru to 2 Al and 2 Ru", "CO*": "C to 1 Ru"}, "along_the_path": {"before": {"eV_against_the_top_on_the_structures_mesh": -0.37, "parting_Ru1–C17_Å": 2.38, "bonded": "Ru to 2 Al and 2 Ru; N to 1 Ru; C to 1 Al and 2 Ru"}, "top": {"eV_against_the_top_on_the_structures_mesh": 0.0, "parting_Ru1–C17_Å": 2.77, "bonded": "Ru to 2 Al and 2 Ru; N to 1 Ru; C to 1 Ru"}, "after": {"eV_against_the_top_on_the_structures_mesh": -0.19, "parting_Ru1–C17_Å": 3.74, "bonded": "Ru to 2 Al and 2 Ru; N to 1 Ru; C to 1 Ru"}}, "at_the_top": {"bonds_to_the_slab_Å": {"Ru1–Al(s)": [2.41, 2.59], "Ru1–Ru(s)": [2.6, 2.78], "N12–Ru(s)": [2.11], "C17–Ru(s)": [1.85]}, "own_bonds_Å": {"Ru1–N6": 2.08, "C2–N6": 1.43, "N6–C7": 1.32, "C7–C8": 1.49, "Ru1–N12": 2.09, "C7–N12": 1.4, "N12–C13": 1.46, "C17–O18": 1.19}, "bader_charge_e": -0.94, "bader_charges_e": {"Ru1": -0.14, "C2": 0.34, "N6": -1.11, "C7": 0.9, "C8": 0.01, "N12": -1.01, "C13": 0.32, "C17": 0.68, "O18": -1.17}, "work_function_eV": {"clean": 4.91, "with_it": 3.9}, "d_band_centre_of_the_bonded_atoms_when_clean_eV": -0.83, "largest_move_of_a_slab_atom_Å": 0.22, "wavenumbers_cm-1": "84i 60 73 78 104 120 127 146 160 182 213 224 245 266 272 310 313 358 371 379 451 490 549 595 759 908 984 1023 1049 1077 1082 1122 1144 1291 1345 1350 1356 1359 1386 1409 1413 1424 1440 1514 1729 2525 2738 2913 2924 2957 2967 2991 3027 3041", "structure_Å": "Ru1 0.00 0.00 1.83; C2 -2.67 -1.27 3.16; H3 -3.26 -1.43 2.20; H4 -3.40 -1.05 3.96; H5 -2.14 -2.20 3.38; N6 -1.74 -0.20 2.94; C7 -2.11 1.06 2.87; C8 -3.31 1.70 3.47; H9 -3.47 2.71 3.05; H10 -4.22 1.11 3.27; H11 -3.20 1.79 4.56; N12 -1.08 1.75 2.20; C13 -0.58 2.98 2.78; H14 -0.09 2.79 3.75; H15 -1.39 3.72 2.92; H16 0.19 3.42 2.11; C17 0.34 -2.74 1.86; O18 0.56 -2.25 2.92; Al(s) 0.97 1.54 -0.01; Al(s) -1.03 -1.04 -0.08; Ru(s) 1.64 -0.90 0.02; Ru(s) -1.65 1.51 0.17; Ru(s) 0.08 -3.40 0.14"}}, "run_times": ["a search for a fragment's poses with the learned potential PET-MAD (82 atoms): 584 s on 16 vCPUs (Intel Xeon).", "a search for a step's saddles with the learned potential PET-MAD (82 atoms): 1,315 s on 16 vCPUs (Intel Xeon).", "rev-vdW-DF2 search for a saddle and its ends in our DFT code, with the learned potential PET-MAD choosing the steps, 2 runs (82 atoms): 815 to 1,426 s each on 16 vCPUs (Intel Xeon).", "rev-vdW-DF2 relaxation of a slab in our DFT code (64 atoms): 22 s on 16 vCPUs (AMD EPYC).", "rev-vdW-DF2 single point on a slab in our DFT code, with a search for lower electronic states, 3 runs (64 to 82 atoms): 15 to 615 s each on 16 vCPUs (AMD EPYC, Intel Xeon).", "r²SCAN+rVV10 single point on a slab in our DFT code, with a search for lower electronic states, 2 runs (64 to 82 atoms): 169 to 202 s each on 16 vCPUs (Intel Xeon).", "optB88-vdW single point on a slab in our DFT code, with a search for lower electronic states, 2 runs (64 to 82 atoms): 29 to 32 s each on 16 vCPUs (AMD EPYC).", "RPBE single point on a slab in our DFT code, with a search for lower electronic states, 2 runs (64 to 82 atoms): 24 to 117 s each on 16 vCPUs (AMD EPYC, Intel Xeon).", "searches for saddles and their ends with a learned potential, and not DFT (82 atoms): 10 s on one shared H100.", "rev-vdW-DF2 force constants of an adsorbate by finite differences in our DFT code, 3 runs (82 atoms): 422 to 1,202 s each on 16 vCPUs (AMD EPYC, Intel Xeon)."]}